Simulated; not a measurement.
{"material": "amorphous Al₆₁Ta₃₀Zr₉ oxide", "family": "amorphous high-κ oxides", "design": {"base": "Al", "second": "Zr", "second_percent": 9, "third": "Ta", "third_percent": 30, "fourth": null, "fourth_percent": 0, "nitrogen": 0}, "nominal_atomic_percent": {"Al": 21.44, "O": 64.85, "Ta": 10.54, "Zr": 3.16}, "method": "One cell of this glass, which learned potentials quenched from the melt and DFT then relaxed. One cell's values scatter about the glass's. Springs kept the hot anions from pairing. So fast a quench leaves more disorder than a real glass has, and the composition may really crystallise or unmix. VASP then calculated the cells in r²SCAN+rVV10 at one k-point, without spin. A cell counts as relaxed if no force is over 0.15 eV/Å. A learned potential proposes how the ions follow a strain or a field, and directions in which it slides are pinned. That can leave one cell's modulus a fifth too high. The moduli are Voigt's averages, an upper bound. Neighbours are counted within 1.32 times the cation's usual distance to its three nearest anions, and their means are over the cations. The mean bond length averages each kind of bond's median. The formation energy is from the elements' crystals and molecules, whose runs had their own cutoff and k-meshes, with no correction. The electrons' responses are plain r²SCAN's. The spectrum is of independent electrons on a finer mesh, with the empty bands raised by HSE06's shift. Tauc's line is fitted where α is 30,000 to 200,000 per cm, and no gap is given where it ends well below the cells' lowest transitions. The index is at 633 nm, from ε∞ in a finite field, with that spectrum's dispersion.", "check_against_measurements": {"summary": "Against measurements on dense films and bulk glasses of oxides and oxynitrides, this method's mean error, and its root-mean-square error in a change, were: density 1% low and 5% (45 cases); Young's modulus 18% low and 21% (29 cases); index 1% high and 3% (34 cases); dielectric constant κ 3% low and 37% (76 cases); Tauc gap 13% low and 23% (31 cases, and 1 with no value). Over amorphous materials of all sorts, they were 1% high and 2% for 50 bond lengths, and 1% high and 13% for 53 coordination numbers. No formation energy or thermal conductivity was compared.", "properties": {"density": {"bar": "met", "least_change_taken_as_resolved": "12%"}, "Young's modulus": {"bar": "missed, with an error in a change of 21% (23% among films), against a bar of 11% and 64% for predicting no change", "least_change_taken_as_resolved": "26%"}, "refractive index": {"bar": "missed, with an error in a change of 4.1% among films, against a bar of 3.5% and 19% for predicting no change", "least_change_taken_as_resolved": "7%"}, "dielectric constant κ": {"bar": "missed, with an error in a change of 37% (45% among films), against a bar of 15% and 90% for predicting no change", "least_change_taken_as_resolved": "57%"}, "Tauc gap": {"bar": "missed, with an error in a change of 23%, against a bar of 9% and 39% for predicting no change", "least_change_taken_as_resolved": "26%"}, "mean bond length": {"bar": "missed, with an error in a change of 2.7% among films, against a bar of 2% and 22% for predicting no change", "least_change_taken_as_resolved": "4%"}, "mean coordination number": {"bar": "missed, with an error in a change of 13% (15% among films), against a bar of 10% and 69% for predicting no change", "least_change_taken_as_resolved": "17%"}}}, "atoms_in_the_cell": {"Al": 22, "O": 64, "Ta": 10, "Zr": 3}, "density_g_per_cm3": 5.441, "youngs_modulus_gpa": 156.154, "mean_coordination": 5.229, "mean_bond_length_angstrom": 1.909, "formation_energy_ev_per_atom": -3.176, "static_dielectric_constant": 14.298, "refractive_index": 1.926, "tauc_gap_ev": 5.121, "bulk_modulus_gpa": 118.16, "shear_modulus_gpa": 61.01, "electronic_dielectric_constant": 3.601, "hse06_gap_between_levels_at_gamma_ev": 4.958, "failures": [], "structure_from_the_learned_potential": {"cubic_cell_side_angstrom": 10.423, "positions_angstrom": {"Al": [[9.698, 5.817, 1.691], [7.621, 5.823, 4.045], [4.45, 7.412, 6.086], [0.728, 2.743, 7.69], [2.65, 7.823, 8.016], [6.73, 3.626, 2.616], [1.956, 9.705, 5.941], [2.189, 1.695, 1.065], [9.57, 3.666, 10.045], [5.495, 7.507, 1.774], [9.404, 8.094, 5.775], [7.352, 8.955, 7.245], [5.619, 0.31, 9.529], [4.086, 2.85, 8.347], [2.995, 10.406, 9.243], [7.717, 1.494, 0.448], [8.021, 8.905, 1.246], [1.638, 0.208, 3.23], [8.181, 5.921, 8.082], [5.508, 7.965, 9.492], [2.472, 2.24, 5.787], [5.406, 5.621, 7.95]], "O": [[9.303, 1.777, 4.253], [2.07, 9.173, 4.13], [0.303, 6.957, 5.189], [2.231, 5.316, 4.909], [5.883, 4.019, 1.161], [9.237, 7.678, 1.563], [2.336, 9.595, 7.851], [6.891, 1.809, 9.199], [1.051, 9.493, 1.83], [4.074, 6.96, 4.255], [4.22, 1.251, 9.016], [3.799, 3.132, 4.971], [2.399, 5.191, 10.415], [6.63, 6.62, 8.822], [9.373, 1.946, 10.111], [5.378, 2.777, 7.112], [3.309, 2.913, 0.619], [3.132, 0.764, 2.328], [0.206, 4.243, 3.751], [3.764, 4.898, 2.592], [2.552, 2.683, 7.559], [0.432, 1.012, 7.717], [9.173, 2.664, 7.278], [0.126, 9.446, 6.005], [0.884, 3.289, 6.014], [8.63, 10.312, 7.945], [8.281, 7.458, 4.52], [6.564, 8.238, 0.577], [1.946, 7.617, 9.783], [10.252, 8.893, 9.673], [1.616, 0.716, 10.12], [8.301, 5.009, 2.606], [0.972, 6.657, 2.216], [2.81, 8.06, 6.137], [4.382, 7.329, 8.113], [0.646, 3.728, 9.117], [8.069, 9.584, 5.629], [5.736, 2.228, 3.444], [6.282, 9.403, 8.55], [3.819, 0.87, 5.944], [6.955, 4.8, 7.198], [4.291, 9.419, 10.012], [4.624, 4.402, 9.041], [5.763, 0.037, 4.535], [1.501, 0.94, 4.99], [1.978, 6.202, 7.637], [8.743, 5.017, 5.235], [4.7, 5.633, 6.279], [8.013, 2.489, 1.931], [8.209, 4.291, 9.183], [4.649, 6.596, 0.556], [10.11, 6.22, 10.271], [6.002, 8.228, 6.007], [0.838, 1.722, 2.294], [9.957, 5.443, 7.51], [7.238, 1.696, 6.133], [6.158, 4.652, 4.07], [6.072, 0.778, 0.806], [10.136, 4.094, 1.202], [8.506, 10.305, 0.316], [7.591, 9.69, 2.779], [8.512, 7.571, 7.273], [5.025, 8.892, 2.779], [6.507, 7.017, 3.126]], "Ta": [[9.915, 0.229, 9.267], [6.77, 8.725, 4.17], [0.68, 8.048, 0.778], [7.358, 2.998, 7.727], [0.104, 5.057, 5.664], [1.162, 5.632, 9.179], [9.813, 2.898, 2.84], [4.16, 4.978, 4.455], [4.173, 4.642, 0.706], [5.388, 1.745, 5.377]], "Zr": [[5.12, 0.436, 2.497], [2.003, 7.165, 4.026], [9.364, 0.816, 6.055]]}}, "structure_relaxed_by_dft": {"cubic_cell_side_angstrom": 10.414, "positions_angstrom": {"Al": [[9.69, 5.8, 1.689], [7.62, 5.812, 4.046], [4.448, 7.407, 6.082], [0.707, 2.748, 7.67], [2.646, 7.815, 8.004], [6.734, 3.628, 2.602], [1.952, 9.693, 5.937], [2.178, 1.688, 1.07], [9.564, 3.668, 10.037], [5.481, 7.498, 1.783], [9.396, 8.088, 5.763], [7.349, 8.958, 7.246], [5.61, 0.317, 9.528], [4.083, 2.856, 8.331], [2.988, 10.404, 9.231], [7.72, 1.492, 0.447], [8.016, 8.901, 1.257], [1.638, 0.201, 3.234], [8.182, 5.928, 8.084], [5.497, 7.964, 9.499], [2.482, 2.228, 5.788], [5.408, 5.632, 7.952]], "O": [[9.294, 1.799, 4.267], [2.083, 9.158, 4.128], [0.301, 6.956, 5.171], [2.233, 5.318, 4.911], [5.883, 4.025, 1.149], [9.217, 7.654, 1.553], [2.318, 9.59, 7.848], [6.878, 1.816, 9.202], [1.05, 9.469, 1.84], [4.076, 6.956, 4.256], [4.211, 1.263, 9.019], [3.799, 3.119, 4.95], [2.399, 5.179, 10.38], [6.63, 6.625, 8.831], [9.359, 1.949, 10.087], [5.376, 2.795, 7.102], [3.304, 2.911, 0.651], [3.125, 0.752, 2.324], [0.215, 4.264, 3.733], [3.76, 4.921, 2.589], [2.545, 2.692, 7.553], [0.432, 1.014, 7.701], [9.166, 2.669, 7.259], [0.126, 9.439, 5.99], [0.898, 3.287, 5.992], [8.62, 10.298, 7.941], [8.268, 7.44, 4.522], [6.552, 8.245, 0.594], [1.93, 7.604, 9.754], [10.224, 8.867, 9.661], [1.61, 0.711, 10.113], [8.287, 4.996, 2.599], [0.963, 6.638, 2.211], [2.814, 8.059, 6.135], [4.381, 7.321, 8.11], [0.639, 3.72, 9.106], [8.059, 9.57, 5.624], [5.751, 2.223, 3.428], [6.272, 9.403, 8.548], [3.83, 0.873, 5.974], [6.958, 4.818, 7.192], [4.278, 9.417, 10.007], [4.63, 4.401, 9.033], [5.75, 0.034, 4.528], [1.521, 0.939, 4.978], [1.98, 6.196, 7.602], [8.739, 5.002, 5.226], [4.703, 5.629, 6.278], [8.011, 2.488, 1.925], [8.2, 4.293, 9.178], [4.63, 6.606, 0.558], [10.093, 6.2, 10.257], [5.999, 8.227, 6.013], [0.833, 1.707, 2.294], [9.952, 5.44, 7.509], [7.224, 1.675, 6.15], [6.155, 4.635, 4.074], [6.085, 0.761, 0.81], [10.134, 4.085, 1.203], [8.523, 10.299, 0.338], [7.616, 9.677, 2.798], [8.508, 7.568, 7.265], [5.032, 8.884, 2.794], [6.5, 6.992, 3.125]], "Ta": [[9.92, 0.228, 9.263], [6.752, 8.709, 4.166], [0.668, 8.033, 0.771], [7.345, 3.009, 7.728], [0.116, 5.052, 5.648], [1.15, 5.628, 9.142], [9.81, 2.897, 2.84], [4.167, 4.971, 4.456], [4.162, 4.639, 0.7], [5.393, 1.742, 5.368]], "Zr": [[5.112, 0.445, 2.496], [2.003, 7.16, 4.005], [9.346, 0.813, 6.06]]}}, "run_times": ["melt and quench on the learned potential PET-MAD-S 1.6 (with VASP's single points, to correct its pressure), 6 runs (99 to 102 atoms): 6,418 to 7,974 s each on 4 vCPUs (AMD EPYC, Intel Xeon).", "r²SCAN+rVV10 relaxation in VASP, 6 runs (99 to 102 atoms): 288 to 785 s each on 16 vCPUs (AMD EPYC, Intel Xeon).", "r²SCAN response to a field in VASP, 4 runs (99 to 102 atoms): 819 to 1,382 s each on 16 vCPUs (AMD EPYC, Intel Xeon).", "r²SCAN+rVV10 force constants in VASP, 4 runs (99 to 102 atoms): 507 to 552 s each on 16 vCPUs (AMD EPYC).", "r²SCAN+rVV10 elastic constants in VASP, 6 runs (99 to 102 atoms): 771 to 1,147 s each on 16 vCPUs (AMD EPYC, Intel Xeon).", "HSE06 levels in VASP, 4 runs (99 to 102 atoms): 159 to 299 s each on 16 vCPUs (AMD EPYC, Intel Xeon).", "r²SCAN optical spectrum in VASP, 4 runs (99 to 102 atoms): 409 to 680 s each on 16 vCPUs (AMD EPYC, Intel Xeon)."]}